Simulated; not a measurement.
{"formula": "Sr3IrIn", "space_group": "Pmmn", "property": "Bader charges", "method": {"name": "r²SCAN, with Bader's analysis of the density", "program": "our DFT code", "known_error": "In our tests on over 100 crystals, our DFT code's and VASP's mean charges of an element differed by 0.01 e in the median, and by about 0.3 e at most, in perchlorates, where our DFT code's match a calculation with all the electrons."}, "notes": ["A Bader charge is not an oxidation state: in a salt it's usually smaller, and in an alloy it also counts how the atoms share the space.", "Our own script averages the atoms' charges, and gives any maximum of the density on a bond between two like atoms of a non-metal or metalloid to those atoms.", "Electrons between the atoms, as in an electride, count as an atom's unless the density has a maximum there.", "The values leave out spin–orbit coupling."], "values": {"mean_charges_e": {"Sr": 1.19, "Ir": -2.33, "In": -1.25}, "mean_basin_volumes_Å3": {"Sr": 25.8, "Ir": 49.7, "In": 51.5}}, "structure": {"origin_choice": 2, "cell": {"a": 4.169, "b": 11.075, "c": 7.735}, "sites": [["Sr", "2a", 0.25, 0.25, 0.1204], ["Sr", "4e", 0.25, 0.0663, 0.7224], ["Ir", "2b", 0.25, 0.75, 0.1771], ["In", "2b", 0.25, 0.75, 0.5216]], "relaxed_in": "r²SCAN", "starting_structure": "a calculated one from the Alexandria database"}, "ground_state": {"method": "r²SCAN", "program": "our DFT code", "energy_above_hull_meV_per_atom": 117, "magnetic_order": "none"}, "run_times": {"this_property": ["Our DFT code, r²SCAN single point with Bader charges (10 atoms, 270 k-points): 45 s on 4 vCPUs (AMD EPYC)."]}}